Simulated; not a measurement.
{"material": "amorphous Ti₀.₉Ta₀.₁O₂.₀₅ on 3C-SiC", "family": "amorphous insulators on silicon, germanium and other cubic channels", "design": {"channel": "3C-SiC", "host": "Ti", "guest": "Ta", "share": 0.1, "nitrogen": 0}, "what": "one periodic stack of amorphous Ti₀.₉Ta₀.₁O₂.₀₅ and 3C-SiC(001), with two interfaces", "formula": "Ta2Ti22C60O69Si70", "method": "A stack is periodic, with two abrupt interfaces on 3C-SiC(001), and has no native oxide, interlayer, hydrogen or fixed charge. Both of the channel's faces end in Si. The insulator has just enough extra anions to take the electrons of the faces' cut bonds. The insulator was melted and quenched between the faces by the learned potential PET-MAD, with every mass set to 25 u, under restraints that keep the channel whole, its back bonds free of anions, the anions apart and the film unpolarised. Then r²SCAN relaxed it for up to about eight steps at one k-point, with the channel's inner planes held, and lined up the two sides by the potentials at their atoms. The insulator's edges are medians over 6 cells of the glass alone, which PET-MAD quenched and r²SCAN relaxed. They are from PBE0 with 1/ε∞ of exact exchange, in one snapshot of PET-MAD's zero-point and 300 K vibrations. The channel's edges are HSE06's at r²SCAN's lattice, with the valence edge raised as spin–orbit coupling raises r²SCAN's. The code is our DFT code, but for the channel's lattice and spin–orbit shift and the glass's ε∞, which are VASP's.", "check_against_measurements": {"summary": "This method failed its check, against internal photoemission from one group on 12 channels and photoemission from seven groups on silicon. Between channels, a change in the insulator's conduction edge over the channel's valence edge was 0.68 eV off (root mean square), where 0.5 was allowed and predicting no change gives 0.70. A change of insulator was 0.69 eV off for electrons, against 0.64, and 0.87 for holes, against 0.92. Without silica, both were about twice as far off as predicting no change. Against internal photoemission, the conduction edges of insulators other than silica lay 0.5 eV too low on silicon, on average, and 0.5 eV too high on germanium. Barriers for holes were 0.7 eV too high on average, and Al₂O₃'s and HfO₂'s on silicon 0.9 to 2.3 eV too high. Nine of the alloy channels weren't compared, SiGe among them. The channel's gap, which the barrier for electrons subtracts, is unchecked, as are the density, the permittivity and the bonds.", "properties": {}}, "caveats": ["The potential feels no long-range field, and it sets where the ions near the interface end up, and so the interface's dipole. Melting eight pairs again in r²SCAN moved their mean barriers by up to 0.7 eV, and the standard errors leave that out.", "A stack has a gap if r²SCAN gives it over 0.3 eV at its one k-point. The others are averaged in, and the mean is unsound if they are the majority.", "By our own rule, a cell is partly crystallised if its cations' strongest Bragg peak is over half a perfect crystal's. Glassy ones have 0.15 to 0.4 of it, and some lie between.", "The hybrid's gaps of these glasses can miss those of real films by about 2 eV either way. Silica's is 9.9 eV against a measured 8.9 (Afanas'ev and Stesmans, 2000)."], "this_stack": {"electron_barrier_ev": 0.851, "hole_barrier_ev": 1.582, "r2scan_gap_at_one_k_point_ev": 2.205}, "mean_of_all_stacks": {"electron_barrier_ev": 0.853, "hole_barrier_ev": 1.579, "percent_with_a_gap": 100.0}, "partly_crystallised": false, "strongest_bragg_peak_of_the_cations": 0.324, "mean_atom_of_the_channel_faces": {"bonds_to_insulator_anions": 2.05, "bonds_to_insulator_cations": 0.05, "bonds_along_the_face": 0.0, "share_with_under_four_bonds": 0.0}, "largest_force_left_ev_angstrom": 0.098, "quench_ps": 14.1, "structure_from_learned_potential": {"lattice_angstrom": [[8.708, 4.354, 0.0], [-4.354, 8.708, 0.0], [0.0, 0.0, 29.25]], "sites_fractional": [["Si", 0.01, 0.0022, 0.4401], ["Si", 0.2998, 0.1115, 0.4589], ["Si", 0.1807, 0.3968, 0.4442], ["Si", 0.4671, 0.4808, 0.4505], ["Si", 0.3732, 0.7867, 0.4473], ["Si", 0.7196, 0.9162, 0.4481], ["Si", 0.6053, 0.2019, 0.4441], ["Si", 0.8951, 0.3004, 0.4452], ["Si", 0.8166, 0.6167, 0.4527], ["Si", 0.098, 0.7002, 0.4383], ["C", 0.2473, 0.2465, 0.4118], ["C", 0.3516, 0.9503, 0.414], ["C", 0.4443, 0.6415, 0.4121], ["C", 0.5446, 0.3503, 0.4095], ["C", 0.656, 0.0507, 0.4088], ["C", 0.7479, 0.7552, 0.4133], ["C", 0.8422, 0.4569, 0.4123], ["C", 0.9494, 0.1534, 0.4075], ["C", 0.0479, 0.8511, 0.4045], ["C", 0.1445, 0.5462, 0.4058], ["Si", 0.1025, 0.2, 0.3721], ["Si", 0.2049, 0.9031, 0.3722], ["Si", 0.2985, 0.5966, 0.3713], ["Si", 0.3961, 0.2971, 0.3729], ["Si", 0.4989, 0.9983, 0.3743], ["Si", 0.5964, 0.6989, 0.3748], ["Si", 0.6951, 0.4037, 0.3734], ["Si", 0.8014, 0.1009, 0.3708], ["Si", 0.8962, 0.8002, 0.371], ["Si", 0.9934, 0.4991, 0.3715], ["C", 0.15, 0.05, 0.3349], ["C", 0.45, 0.15, 0.3349], ["C", 0.35, 0.45, 0.3349], ["C", 0.65, 0.55, 0.3349], ["C", 0.55, 0.85, 0.3349], ["C", 0.85, 0.95, 0.3349], ["C", 0.75, 0.25, 0.3349], ["C", 0.05, 0.35, 0.3349], ["C", 0.95, 0.65, 0.3349], ["C", 0.25, 0.75, 0.3349], ["Si", 0.0, 0.0, 0.2977], ["Si", 0.3, 0.1, 0.2977], ["Si", 0.2, 0.4, 0.2977], ["Si", 0.5, 0.5, 0.2977], ["Si", 0.4, 0.8, 0.2977], ["Si", 0.7, 0.9, 0.2977], ["Si", 0.6, 0.2, 0.2977], ["Si", 0.9, 0.3, 0.2977], ["Si", 0.8, 0.6, 0.2977], ["Si", 0.1, 0.7, 0.2977], ["C", 0.25, 0.25, 0.2605], ["C", 0.35, 0.95, 0.2605], ["C", 0.45, 0.65, 0.2605], ["C", 0.55, 0.35, 0.2605], ["C", 0.65, 0.05, 0.2605], ["C", 0.75, 0.75, 0.2605], ["C", 0.85, 0.45, 0.2605], ["C", 0.95, 0.15, 0.2605], ["C", 0.05, 0.85, 0.2605], ["C", 0.15, 0.55, 0.2605], ["Si", 0.1, 0.2, 0.2233], ["Si", 0.2, 0.9, 0.2233], ["Si", 0.3, 0.6, 0.2233], ["Si", 0.4, 0.3, 0.2233], ["Si", 0.5, 1.0, 0.2233], ["Si", 0.6, 0.7, 0.2233], ["Si", 0.7, 0.4, 0.2233], ["Si", 0.8, 0.1, 0.2233], ["Si", 0.9, 0.8, 0.2233], ["Si", 1.0, 0.5, 0.2233], ["C", 0.15, 0.05, 0.1861], ["C", 0.45, 0.15, 0.1861], ["C", 0.35, 0.45, 0.1861], ["C", 0.65, 0.55, 0.1861], ["C", 0.55, 0.85, 0.1861], ["C", 0.85, 0.95, 0.1861], ["C", 0.75, 0.25, 0.1861], ["C", 0.05, 0.35, 0.1861], ["C", 0.95, 0.65, 0.1861], ["C", 0.25, 0.75, 0.1861], ["Si", 0.0, 0.0, 0.1489], ["Si", 0.3, 0.1, 0.1489], ["Si", 0.2, 0.4, 0.1489], ["Si", 0.5, 0.5, 0.1489], ["Si", 0.4, 0.8, 0.1489], ["Si", 0.7, 0.9, 0.1489], ["Si", 0.6, 0.2, 0.1489], ["Si", 0.9, 0.3, 0.1489], ["Si", 0.8, 0.6, 0.1489], ["Si", 0.1, 0.7, 0.1489], ["C", 0.25, 0.25, 0.1116], ["C", 0.35, 0.95, 0.1116], ["C", 0.45, 0.65, 0.1116], ["C", 0.55, 0.35, 0.1116], ["C", 0.65, 0.05, 0.1116], ["C", 0.75, 0.75, 0.1116], ["C", 0.85, 0.45, 0.1116], ["C", 0.95, 0.15, 0.1116], ["C", 0.05, 0.85, 0.1116], ["C", 0.15, 0.55, 0.1116], ["Si", 0.102, 0.1979, 0.0765], ["Si", 0.1999, 0.8984, 0.0756], ["Si", 0.2956, 0.5986, 0.0729], ["Si", 0.3973, 0.3014, 0.0747], ["Si", 0.5008, 0.0006, 0.0755], ["Si", 0.6026, 0.7039, 0.0734], ["Si", 0.7005, 0.4038, 0.0752], ["Si", 0.7971, 0.1007, 0.0755], ["Si", 0.8967, 0.8004, 0.0735], ["Si", 0.0042, 0.4996, 0.0741], ["C", 0.1504, 0.0488, 0.0401], ["C", 0.4505, 0.1508, 0.0396], ["C", 0.3429, 0.4478, 0.0339], ["C", 0.6536, 0.554, 0.0348], ["C", 0.551, 0.8548, 0.0364], ["C", 0.8409, 0.9529, 0.036], ["C", 0.7489, 0.2537, 0.0396], ["C", 0.0544, 0.3434, 0.0389], ["C", 0.9544, 0.6502, 0.0358], ["C", 0.2473, 0.7515, 0.0363], ["Si", 0.9958, 0.0115, 0.0047], ["Si", 0.3057, 0.0844, 0.0044], ["Si", 0.1994, 0.3622, 0.9963], ["Si", 0.497, 0.5048, 0.0007], ["Si", 0.4011, 0.7979, 0.0015], ["Si", 0.6836, 0.9315, 0.9961], ["Si", 0.5943, 0.2175, 0.0039], ["Si", 0.9044, 0.2878, 0.0053], ["Si", 0.8134, 0.5809, 0.9987], ["Si", 0.0938, 0.7323, 0.9975], ["O", 0.4121, 0.9738, 0.5719], ["O", 0.9224, 0.7899, 0.817], ["O", 0.7802, 0.5105, 0.7909], ["O", 0.2769, 0.1701, 0.516], ["O", 0.7475, 0.6292, 0.5027], ["O", 0.4541, 0.44, 0.592], ["O", 0.458, 0.9174, 0.8789], ["Ti", 0.7916, 0.3093, 0.794], ["O", 0.2234, 0.7477, 0.4701], ["O", 0.6524, 0.1283, 0.6597], ["O", 0.8847, 0.9574, 0.6615], ["Ti", 0.5213, 0.8444, 0.5466], ["O", 0.7519, 0.2463, 0.4721], ["O", 0.4491, 0.652, 0.9752], ["Ti", 0.9965, 0.5373, 0.9295], ["Ti", 0.8094, 0.9701, 0.5416], ["O", 0.3518, 0.9436, 0.9759], ["O", 0.828, 0.7074, 0.7218], ["O", 0.6044, 0.8463, 0.6776], ["Ti", 0.3365, 0.5811, 0.606], ["Ti", 0.253, 0.1072, 0.5715], ["Ti", 0.6892, 0.6047, 0.7394], ["O", 0.931, 0.2056, 0.6618], ["Ti", 0.6221, 0.6959, 0.6435], ["O", 0.2642, 0.2187, 0.9749], ["Ti", 0.8312, 0.6194, 0.562], ["O", 0.6658, 0.9371, 0.5841], ["O", 0.6346, 0.0355, 0.746], ["O", 0.9714, 0.6578, 0.4699], ["O", 0.7695, 0.9758, 0.8568], ["O", 0.3677, 0.1644, 0.8336], ["O", 0.0857, 0.7605, 0.63], ["O", 0.5461, 0.6938, 0.5845], ["O", 0.4599, 0.7784, 0.4935], ["O", 0.8881, 0.103, 0.5717], ["Ti", 0.224, 0.8208, 0.6757], ["O", 0.4059, 0.2019, 0.7333], ["O", 0.1285, 0.9653, 0.5727], ["O", 0.8744, 0.9618, 0.4719], ["O", 0.1811, 0.2777, 0.6949], ["Ta", 0.8024, 0.0943, 0.7002], ["O", 0.1235, 0.985, 0.8349], ["O", 0.6868, 0.7032, 0.8642], ["O", 0.8471, 0.6507, 0.95], ["O", 0.6197, 0.265, 0.8078], ["O", 0.0429, 0.8796, 0.9756], ["O", 0.1565, 0.0084, 0.6638], ["O", 0.615, 0.5544, 0.6854], ["O", 0.0073, 0.5884, 0.5618], ["O", 0.038, 0.3496, 0.4721], ["Ti", 0.999, 0.0619, 0.6233], ["O", 0.9584, 0.5372, 0.87], ["O", 0.1273, 0.6587, 0.9495], ["O", 0.5488, 0.3588, 0.9754], ["O", 0.1983, 0.4771, 0.6252], ["O", 0.3636, 0.6977, 0.6553], ["Ti", 0.4907, 0.1484, 0.783], ["O", 0.1429, 0.0347, 0.4694], ["O", 0.9496, 0.1506, 0.9764], ["O", 0.6417, 0.0845, 0.9747], ["O", 0.7459, 0.4566, 0.5761], ["O", 0.8048, 0.6853, 0.6266], ["Ti", 0.5581, 0.0886, 0.6077], ["O", 0.9079, 0.0114, 0.7543], ["Ti", 0.5242, 0.8873, 0.7336], ["O", 0.123, 0.217, 0.6034], ["O", 0.3807, 0.1544, 0.6294], ["Ti", 0.3224, 0.9918, 0.8404], ["O", 0.1217, 0.4083, 0.9501], ["O", 0.3135, 0.4501, 0.4729], ["Ti", 0.956, 0.6779, 0.6761], ["Ti", 0.641, 0.873, 0.8863], ["O", 0.9066, 0.194, 0.8243], ["O", 0.8033, 0.2663, 0.7358], ["O", 0.8615, 0.4245, 0.9753], ["Ti", 0.2978, 0.132, 0.6852], ["O", 0.9713, 0.4985, 0.6755], ["O", 0.3587, 0.9387, 0.7049], ["O", 0.1094, 0.7404, 0.7133], ["O", 0.9037, 0.8183, 0.5528], ["Ta", 0.9354, 0.9957, 0.8168], ["Ti", 0.098, 0.7624, 0.5681], ["Ti", 0.5877, 0.3924, 0.554], ["O", 0.6808, 0.8504, 0.9482], ["Ti", 0.8385, 0.6417, 0.8358], ["O", 0.5965, 0.2054, 0.5639], ["Ti", 0.0806, 0.3541, 0.6512], ["O", 0.4196, 0.9557, 0.7887], ["O", 0.4705, 0.1485, 0.4705], ["O", 0.6526, 0.9297, 0.4996], ["O", 0.2697, 0.6981, 0.5616], ["O", 0.5567, 0.4599, 0.4962], ["O", 0.5684, 0.7245, 0.7628]]}, "structure_after_r2scan": {"lattice_angstrom": [[8.708, 4.354, 0.0], [-4.354, 8.708, 0.0], [0.0, 0.0, 29.25]], "sites_fractional": [["Si", 0.0137, 0.0035, 0.4391], ["Si", 0.3042, 0.1088, 0.4571], ["Si", 0.1843, 0.3967, 0.4437], ["Si", 0.4714, 0.4788, 0.4504], ["Si", 0.3765, 0.7868, 0.4472], ["Si", 0.7234, 0.9153, 0.448], ["Si", 0.6091, 0.2019, 0.443], ["Si", 0.8982, 0.3009, 0.4442], ["Si", 0.8184, 0.6153, 0.4515], ["Si", 0.1013, 0.7009, 0.4381], ["C", 0.2496, 0.2467, 0.4113], ["C", 0.3534, 0.9491, 0.4136], ["C", 0.4465, 0.641, 0.4124], ["C", 0.5474, 0.3504, 0.409], ["C", 0.6586, 0.0493, 0.4089], ["C", 0.7494, 0.7549, 0.4131], ["C", 0.8442, 0.4569, 0.4118], ["C", 0.9509, 0.1536, 0.4069], ["C", 0.0505, 0.8513, 0.4044], ["C", 0.1472, 0.5468, 0.4058], ["Si", 0.1038, 0.2004, 0.372], ["Si", 0.206, 0.9027, 0.3719], ["Si", 0.3003, 0.5965, 0.3714], ["Si", 0.3978, 0.2977, 0.3728], ["Si", 0.5007, 0.9981, 0.3742], ["Si", 0.5976, 0.699, 0.3748], ["Si", 0.6967, 0.4037, 0.3731], ["Si", 0.8026, 0.1007, 0.3707], ["Si", 0.898, 0.8005, 0.3711], ["Si", 0.9954, 0.4999, 0.3715], ["C", 0.15, 0.05, 0.3349], ["C", 0.45, 0.15, 0.3349], ["C", 0.35, 0.45, 0.3349], ["C", 0.65, 0.55, 0.3349], ["C", 0.55, 0.85, 0.3349], ["C", 0.85, 0.95, 0.3349], ["C", 0.75, 0.25, 0.3349], ["C", 0.05, 0.35, 0.3349], ["C", 0.95, 0.65, 0.3349], ["C", 0.25, 0.75, 0.3349], ["Si", 0.0, 0.0, 0.2977], ["Si", 0.3, 0.1, 0.2977], ["Si", 0.2, 0.4, 0.2977], ["Si", 0.5, 0.5, 0.2977], ["Si", 0.4, 0.8, 0.2977], ["Si", 0.7, 0.9, 0.2977], ["Si", 0.6, 0.2, 0.2977], ["Si", 0.9, 0.3, 0.2977], ["Si", 0.8, 0.6, 0.2977], ["Si", 0.1, 0.7, 0.2977], ["C", 0.25, 0.25, 0.2605], ["C", 0.35, 0.95, 0.2605], ["C", 0.45, 0.65, 0.2605], ["C", 0.55, 0.35, 0.2605], ["C", 0.65, 0.05, 0.2605], ["C", 0.75, 0.75, 0.2605], ["C", 0.85, 0.45, 0.2605], ["C", 0.95, 0.15, 0.2605], ["C", 0.05, 0.85, 0.2605], ["C", 0.15, 0.55, 0.2605], ["Si", 0.1, 0.2, 0.2233], ["Si", 0.2, 0.9, 0.2233], ["Si", 0.3, 0.6, 0.2233], ["Si", 0.4, 0.3, 0.2233], ["Si", 0.5, 1.0, 0.2233], ["Si", 0.6, 0.7, 0.2233], ["Si", 0.7, 0.4, 0.2233], ["Si", 0.8, 0.1, 0.2233], ["Si", 0.9, 0.8, 0.2233], ["Si", 1.0, 0.5, 0.2233], ["C", 0.15, 0.05, 0.1861], ["C", 0.45, 0.15, 0.1861], ["C", 0.35, 0.45, 0.1861], ["C", 0.65, 0.55, 0.1861], ["C", 0.55, 0.85, 0.1861], ["C", 0.85, 0.95, 0.1861], ["C", 0.75, 0.25, 0.1861], ["C", 0.05, 0.35, 0.1861], ["C", 0.95, 0.65, 0.1861], ["C", 0.25, 0.75, 0.1861], ["Si", 0.0, 0.0, 0.1489], ["Si", 0.3, 0.1, 0.1489], ["Si", 0.2, 0.4, 0.1489], ["Si", 0.5, 0.5, 0.1489], ["Si", 0.4, 0.8, 0.1489], ["Si", 0.7, 0.9, 0.1489], ["Si", 0.6, 0.2, 0.1489], ["Si", 0.9, 0.3, 0.1489], ["Si", 0.8, 0.6, 0.1489], ["Si", 0.1, 0.7, 0.1489], ["C", 0.25, 0.25, 0.1116], ["C", 0.35, 0.95, 0.1116], ["C", 0.45, 0.65, 0.1116], ["C", 0.55, 0.35, 0.1116], ["C", 0.65, 0.05, 0.1116], ["C", 0.75, 0.75, 0.1116], ["C", 0.85, 0.45, 0.1116], ["C", 0.95, 0.15, 0.1116], ["C", 0.05, 0.85, 0.1116], ["C", 0.15, 0.55, 0.1116], ["Si", 0.1024, 0.1977, 0.0762], ["Si", 0.1999, 0.8983, 0.0753], ["Si", 0.2959, 0.5983, 0.0727], ["Si", 0.3973, 0.3007, 0.0743], ["Si", 0.5012, 0.0003, 0.0751], ["Si", 0.603, 0.7032, 0.0731], ["Si", 0.7009, 0.4032, 0.0748], ["Si", 0.7973, 0.1006, 0.0754], ["Si", 0.8972, 0.8001, 0.0734], ["Si", 0.0041, 0.4992, 0.0738], ["C", 0.1508, 0.0484, 0.0397], ["C", 0.4508, 0.15, 0.0393], ["C", 0.3429, 0.4473, 0.0336], ["C", 0.6543, 0.5532, 0.0343], ["C", 0.5519, 0.8541, 0.0359], ["C", 0.8423, 0.9532, 0.0364], ["C", 0.7489, 0.2528, 0.0392], ["C", 0.0548, 0.343, 0.0385], ["C", 0.954, 0.6499, 0.0353], ["C", 0.2477, 0.7513, 0.0361], ["Si", 0.9965, 0.0103, 0.0043], ["Si", 0.3061, 0.0837, 0.004], ["Si", 0.2, 0.3609, 0.9957], ["Si", 0.4973, 0.5037, 0.0003], ["Si", 0.4014, 0.7974, 0.0012], ["Si", 0.6869, 0.9316, 0.9967], ["Si", 0.5945, 0.2162, 0.0034], ["Si", 0.9049, 0.2861, 0.0051], ["Si", 0.814, 0.5798, 0.9978], ["Si", 0.0945, 0.7314, 0.9973], ["O", 0.4379, 0.962, 0.5736], ["O", 0.9482, 0.7836, 0.814], ["O", 0.8042, 0.5046, 0.7881], ["O", 0.2904, 0.1554, 0.5167], ["O", 0.7544, 0.6258, 0.5027], ["O", 0.4862, 0.4274, 0.5914], ["O", 0.4897, 0.9173, 0.8789], ["Ti", 0.8261, 0.3041, 0.7936], ["O", 0.2263, 0.7478, 0.4707], ["O", 0.6863, 0.1202, 0.6591], ["O", 0.9138, 0.9459, 0.6619], ["Ti", 0.5403, 0.832, 0.5464], ["O", 0.7551, 0.2477, 0.4713], ["O", 0.4503, 0.6512, 0.9749], ["Ti", 0.0002, 0.534, 0.9291], ["Ti", 0.8309, 0.9582, 0.5408], ["O", 0.352, 0.9429, 0.9755], ["O", 0.8458, 0.6983, 0.7165], ["O", 0.625, 0.8447, 0.6746], ["Ti", 0.3679, 0.569, 0.6061], ["Ti", 0.2795, 0.0928, 0.5719], ["Ti", 0.7128, 0.5914, 0.7359], ["O", 0.9622, 0.1928, 0.6618], ["Ti", 0.6568, 0.6912, 0.6418], ["O", 0.2652, 0.2174, 0.9744], ["Ti", 0.8583, 0.608, 0.5584], ["O", 0.6903, 0.9213, 0.584], ["O", 0.6677, 0.0234, 0.7452], ["O", 0.9731, 0.6567, 0.4685], ["O", 0.8048, 0.972, 0.858], ["O", 0.3993, 0.1583, 0.8318], ["O", 0.1119, 0.7477, 0.6284], ["O", 0.5689, 0.6814, 0.5854], ["O", 0.4664, 0.7841, 0.4929], ["O", 0.9128, 0.0875, 0.5722], ["Ti", 0.2496, 0.8092, 0.6754], ["O", 0.4425, 0.1911, 0.7321], ["O", 0.1551, 0.9509, 0.5713], ["O", 0.8797, 0.9615, 0.4711], ["O", 0.2122, 0.2646, 0.6943], ["Ta", 0.8332, 0.0846, 0.7011], ["O", 0.1559, 0.9768, 0.8345], ["O", 0.7088, 0.7048, 0.8614], ["O", 0.8487, 0.6439, 0.948], ["O", 0.6561, 0.2529, 0.8071], ["O", 0.0421, 0.8781, 0.9751], ["O", 0.1895, 0.9955, 0.6605], ["O", 0.6391, 0.545, 0.6812], ["O", 0.0367, 0.5789, 0.558], ["O", 0.0409, 0.3495, 0.471], ["Ti", 0.0256, 0.0487, 0.6229], ["O", 0.9692, 0.5298, 0.8684], ["O", 0.129, 0.6565, 0.9495], ["O", 0.5491, 0.358, 0.9751], ["O", 0.2283, 0.4632, 0.6236], ["O", 0.3852, 0.6881, 0.6552], ["Ti", 0.5247, 0.1386, 0.7825], ["O", 0.1457, 0.0391, 0.4683], ["O", 0.9499, 0.1491, 0.9759], ["O", 0.6413, 0.0825, 0.9743], ["O", 0.7762, 0.4427, 0.5705], ["O", 0.8363, 0.6728, 0.6227], ["Ti", 0.5888, 0.0773, 0.6081], ["O", 0.9407, 0.0043, 0.7545], ["Ti", 0.5528, 0.877, 0.7323], ["O", 0.1498, 0.2045, 0.6034], ["O", 0.4127, 0.1446, 0.6303], ["Ti", 0.3547, 0.9864, 0.8402], ["O", 0.1253, 0.4052, 0.9486], ["O", 0.3179, 0.4466, 0.4725], ["Ti", 0.9848, 0.6648, 0.674], ["Ti", 0.6715, 0.8714, 0.8871], ["O", 0.9427, 0.1889, 0.8227], ["O", 0.8363, 0.2591, 0.7353], ["O", 0.864, 0.4227, 0.9748], ["Ti", 0.3298, 0.1195, 0.6853], ["O", 0.9996, 0.4857, 0.6734], ["O", 0.3821, 0.9269, 0.7059], ["O", 0.1313, 0.7272, 0.7119], ["O", 0.9305, 0.8088, 0.5502], ["Ta", 0.9675, 0.989, 0.8174], ["Ti", 0.1272, 0.7505, 0.5662], ["Ti", 0.6132, 0.3796, 0.5512], ["O", 0.6989, 0.8498, 0.9489], ["Ti", 0.859, 0.6383, 0.8332], ["O", 0.6218, 0.1915, 0.5628], ["Ti", 0.1118, 0.34, 0.6504], ["O", 0.4537, 0.9481, 0.7888], ["O", 0.474, 0.1478, 0.4686], ["O", 0.665, 0.9233, 0.5009], ["O", 0.3002, 0.6856, 0.5616], ["O", 0.562, 0.4565, 0.4962], ["O", 0.5943, 0.7127, 0.7599]]}, "definitions": "The barrier for holes is the channel's valence edge less the insulator's, and that for electrons is the insulator's conduction edge less the channel's. By our own rule, the glass's valence edge passes over one filled level for every 20 anions, which in oxides usually puts it 0.2 to 0.7 eV under the highest, and with nitrogen can put it further. Its conduction edge passes over up to as many empty levels that are spread over fewer than ten atoms.", "run_times": ["r²SCAN and HSE06 on the channel's crystal in our DFT code (8 atoms): 9 s on 16 vCPUs (AMD EPYC).", "melt, quench and vibrations of the glass with PET-MAD, 6 runs (107 atoms): 2,342 to 2,543 s each on 4 vCPUs (AMD EPYC).", "r²SCAN relaxation of the glass in our DFT code, 6 runs (107 atoms): 296 to 766 s each on 16 vCPUs (AMD EPYC).", "levels of the glass in our DFT code, once with HSE06 and twice with dielectric-dependent PBE0, 6 runs (107 atoms): 340 to 568 s each on 16 vCPUs (AMD EPYC, Intel Xeon).", "melt and quench of the insulator on the channel with PET-MAD, 10 runs (223 atoms): 997 to 1,566 s each on 16 vCPUs (AMD EPYC).", "r²SCAN relaxation of the stack in our DFT code, 10 runs (223 atoms): 103 to 245 s each on 16 vCPUs (AMD EPYC, Intel Xeon)."]}